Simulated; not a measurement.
{"formula": "Li2PdSb", "space_group": "F-43m", "property": "plasma frequency and Fermi velocity", "method": {"name": "r²SCAN", "program": "The DFT code and BoltzTraP2 26.3.1", "known_error": "In our tests on 28 metals, its plasma frequencies missed the measured ones by 13% in the median and were mostly too high, most of all in the magnets Fe and FeSn, at 1.7 and 2.6 times the measured."}, "notes": ["BoltzTraP2 interpolated the bands from 120 irreducible k-points. The sums over the Fermi surface are at 300 K, without spin–orbit coupling. The plasma frequency is Drude's, unscreened. All electrons are taken to have one mean free path λ, which isn't calculated. Correlations that make electrons heavier are left out."], "values": {"plasma_frequency_eV": 6.06, "rms_fermi_velocity_1e5_m_per_s": 8.52, "resistivity_times_mean_free_path_1e-16_ohm_m2": 11.7}, "structure": {"cell": {"a": 6.343}, "sites": [["Li", "4a", 0, 0, 0], ["Li", "4c", 0.25, 0.25, 0.25], ["Pd", "4b", 0.5, 0.5, 0.5], ["Sb", "4d", 0.75, 0.75, 0.75]], "relaxed_in": "r²SCAN", "starting_structure": "a calculated one from the Materials Project"}, "ground_state": {"method": "r²SCAN", "program": "dft", "energy_above_hull_meV_per_atom": 0, "magnetic_order": "none"}, "notes_on_the_results": {"notes": ["On their own k-mesh, these sums have 0.31 states per eV and atom at the Fermi level."]}, "run_times": {"this_property": ["r²SCAN single point with band energies, 3 runs (4 atoms, 9×9×9 k-mesh): from 6 s (bands at 56 k-points) to 10 s (bands at 320 k-points) on 4 vCPUs (AMD EPYC), summing to 23 s.", "BoltzTraP2, band interpolation and Boltzmann transport, 2 runs (4 atoms, 3 bands): 7 s (56 irreducible k-points) and 10 s (120 irreducible k-points) on 4 vCPUs (AMD EPYC).", "Together these used 2.7 vCPU-minutes."]}}